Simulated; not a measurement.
{"formula": "BaVOF5", "space_group": "Pbcm", "property": "band gap under pressure", "method": {"name": "r²SCAN, from cells of slightly less and more volume with the shape and atoms relaxed, at 0 K", "program": "dft", "known_error": "In our tests of r²SCAN on nine mostly stiff crystals without moments, the gap's dE/d ln V was on average 1.0 eV from the measured one and its dE/dP 7 meV per GPa, though a soft crystal's error per GPa can be many times that."}, "notes": ["The remaining notes are on the crystal's structure and ground state.", "In our tests on thirteen oxides of pentavalent V, the gap in r²SCAN was from 13% narrower than the measured one to 30% wider, and more often wider."], "caution": "Some of these results are doubtful; see the notes after them.", "structure": {"cell": {"a": 4.912, "b": 9.935, "c": 9.81}, "sites": [["Ba", "4c", -0.0149, 0.25, 0], ["V", "4d", 0.4073, 0.5506, 0.25], ["O", "4d", 0.3494, 0.9476, 0.25], ["F", "4d", 0.0769, 0.6843, 0.25], ["F", "8e", 0.1979, 0.0268, 0.6157], ["F", "8e", 0.4728, 0.1683, 0.1179]], "relaxed_in": "r²SCAN", "starting_structure": "a guess, made by putting other elements into another crystal's structure, and relaxing or resizing it with learned potentials"}, "values": {"gap_slope_with_pressure_meV_per_GPa": -29.8, "gap_slope_with_log_volume_eV": 0.96, "least_direct_gap_slope_with_log_volume_eV": 0.96, "hydrostatic_bulk_modulus_GPa": 32.1}, "ground_state": {"method": "r²SCAN", "program": "dft", "energy_above_hull_meV_per_atom": 0, "band_gap_eV": 3.32, "magnetic_order": "none"}, "notes_on_the_results": {"notes": ["With 2% less and more volume (steps of 0.02 in ln V), and the shape and atoms relaxed, the pressure changes by +0.68 and −0.61 GPa, which is a bulk modulus of 32.1 GPa. Each 1% of volume changes a by 0.44%, b by 0.40% and c by 0.16%.", "The r²SCAN gap changes by −18 meV when squeezed and by +20 meV when stretched, so dE/d ln V is 0.96 eV and dE/dP is −29.8 meV per GPa.", "The gap stays direct, so the least direct gap has nearly the same slope.", "A slope of under 1 eV in the volume is within the method's error, so even its sign is unsure."]}, "run_times": {"this_property": ["r²SCAN relaxation in a fixed cell, 6 runs (32 atoms, 90 k-points): from 22 s (3 steps) to 43 s (6 steps) on 16 vCPUs (AMD EPYC), summing to 3.0 min.", "r²SCAN single point with band energies, 3 runs (32 atoms, 24 k-points): from 14 s (bands at 25 k-points) to 22 s (bands at 65 k-points) on 16 vCPUs (AMD EPYC), summing to 58 s.", "Together these used 64 vCPU-minutes."]}}